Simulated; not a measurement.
{"formula": "Sc3Mn2Ge3", "space_group": "P6_3/mcm", "property": "altermagnetism and spin splitting", "method": {"name": "r²SCAN", "program": "dft", "known_error": "Its classing of a given order agreed with a second analysis for all 137 antiferromagnets in our tests, so it is as sure as the calculated order and structure."}, "notes": ["The remaining notes are on the crystal's structure and ground state.", "r²SCAN can give a metal moments that are too large, or that the real one lacks, and can choose the wrong order."], "caution": "The crystal's structure or ground state is in some doubt; see the notes after the results.", "structure": {"cell": {"a": 7.775, "c": 5.478}, "sites": [["Sc", "6g", 0.2463, 0, 0.25], ["Mn", "4d", "1/3", "2/3", 0], ["Ge", "6g", 0.5993, 0, 0.25]], "relaxed_in": "r²SCAN", "starting_structure": "a calculated one from the Alexandria database"}, "values": {"is_altermagnet": false, "largest_spin_moment_within_a_sphere_μB": 3.81, "best_other_order_less_best_altermagnet_meV_per_magnetic_atom": -86}, "ground_state": {"method": "r²SCAN", "program": "dft", "energy_above_hull_meV_per_atom": 109, "magnetic_order": "antiferromagnetic"}, "notes_on_the_results": {"notes": ["In the calculated order, spins are opposed in all of the Mn–Mn pairs at 2.74 Å. The real crystal's pattern can be another.", "It isn't an altermagnet, since an inversion takes one spin's atoms to the other's, which makes the two spins' bands the same at every k-point. Of the orders that were searched, the best altermagnet lies 86 meV per Mn higher. That compares the best order of each sort on the structure and k-points of the search's rougher runs, and so leaves out what each gains by relaxing.", "The remaining notes are on the crystal's structure and ground state.", "Another structure of this formula, one built by analogy in space group Cmcm, lies 84 meV per atom below the crystal."]}}